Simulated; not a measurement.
{"formula": "Bi2O2(SeO3)", "space_group": "Aem2", "property": "point defect", "of": {"defect": "F on O's site", "site": ["O", "4a", 0, 0, 0.2499]}, "method": {"name": "DD-RSH-CAM supercell at one k-point, with the atoms held where r²SCAN+rVV10 left them after a search in PBEsol, and corrected for its size", "program": "VASP 6.6.1, with our DFT code for the band gap and the permittivities, and pydefect 0.10.1 for the correction", "known_error": "Seventeen donors' levels were 0.19 eV from measured ones on average, but the six deeper than 0.1 eV were 0.4 off and the worst 1.7."}, "notes": ["Only the nearest neighbours are listed, so longer bonds may be left out.", "In our tests on nine oxides of Zn, Cd or main-group metals, DD-RSH-CAM's gap was always wider than the measured one, by 0.7 eV on average. So this gap may be too wide, and levels may lie nearer one edge or both than is given.", "The remaining notes are on the crystal's structure and ground state.", "Without spin–orbit coupling, a wide gap in r²SCAN+rVV10 of an oxide of Bi is typically within about 10% of the measured edge of absorption.", "With spin–orbit coupling a gap in r²SCAN+rVV10 is usually too narrow, so it needn't be nearer the real one than the gap without."], "caution": "Some of these results are doubtful; see the notes after them.", "structure": {"cell": {"a": 11.324, "b": 16.244, "c": 5.475}, "sites": [["Bi", "4c", 0.1193, 0.25, 0], ["Bi", "4c", 0.379, 0.25, 0.4682], ["Bi", "8d", 0.1113, 0.0851, 0.4653], ["Se", "8d", 0.3599, 0.0852, 0.9533], ["O", "4a", 0, 0, 0.2499], ["O", "4c", 0.2045, 0.25, 0.3635], ["O", "8d", 0.0109, 0.1625, 0.1958], ["O", "8d", 0.2301, 0.0548, 0.0796], ["O", "8d", 0.3029, 0.1565, 0.7525], ["O", "8d", 0.4221, 0.1452, 0.1732]], "relaxed_in": "r²SCAN+rVV10", "starting_structure": "a measured one from the Crystallography Open Database"}, "values": {"host_band_gap_eV": 4.88, "stable_charges": null, "transition_levels": [{"charges": "+1/-1", "above_valence_band_eV": null, "below_conduction_band_eV": null}]}, "ground_state": {"method": "r²SCAN+rVV10", "program": "our DFT code", "energy_above_hull_meV_per_atom": 0, "magnetic_order": "none"}, "notes_on_the_results": {"notes": ["Charges from +1 to −1 were calculated, in a supercell of 96 atoms whose images lie 11.3 Å apart. There, at one mean-value k-point, away from Γ, VASP relaxed twelve defect structures with PBEsol, and then, with r²SCAN+rVV10, the best at each charge that the defect held. A relaxation stops, often at its first step in the second functional, once it is predicted to gain under 4 meV more in the first or 8 meV in the second, and that gain is counted. One that runs out of steps may have up to 50 meV left. The size correction (after Kumagai and Oba) uses a static permittivity taken as 14 to 117 by axis. In our DFT code's perturbation theory with r²SCAN a polar vibration is too near zero in frequency to fix the permittivity, and that vibration is taken as real and very soft. Of three sites it is on the one that is lowest at a charge of +1, by 0.82 and 0.92 eV in PBEsol. Its other charges were started only there, and on another site its levels may differ. Of the six sites that O has, only three were calculated.", "VASP then ran DD-RSH-CAM on three of the defect's structures and on the perfect cell, with the atoms held. Those are the states that were stable in r²SCAN or might become so, and the hybrid hasn't tested any other charge. The valence-band top is the perfect cell's highest level, moved by r²SCAN's step from its k-point to the true top, and the gap of 4.9 eV is DD-RSH-CAM's by our DFT code. These values leave out spin–orbit coupling, which narrows the ground state's gap by 0.34 eV. DD-RSH-CAM's share of exact exchange falls from 100% at short range to 21% at long range, which is the inverse of the crystal's electronic permittivity, and is half way between at 0.4 Å.", "The study in r²SCAN has these doubts. At a charge of −1, but for the move of the conduction-band bottom to HSE06's, electrons are bound hardly more deeply than in the perfect crystal, if at all, and may lie on the host. So that charge isn't counted. Whether a charge more negative than +1 is stable isn't known, since that turns on an energy that this method can't give. The hybrid ran only on its structures, so a level beside a charge of −1 isn't settled here either.", "As the Fermi level rises through the gap, the defect's charge seems to go from +1 to −1. (+1/−1) isn't settled, and came out 4.21 eV above the valence-band top and 0.67 eV below the conduction-band bottom. It takes more than one electron at once (negative U), and there the charge 0 lies 0.63 eV higher.", "Counting from the valence-band top, the study from r²SCAN+rVV10's energies, in HSE06's gap of 4.1 eV, has (+1/−1) at 3.60 eV. That puts (+1/−1) 0.46 eV below HSE06's conduction-band bottom. Not all of that study's levels are settled.", "At a charge of +1, it has 4 Bi at 2.38 to 2.61 Å and 4 O at 2.63 to 2.78 Å, where O had 4 Bi at 2.21 to 2.43 Å and 4 O at 2.66 to 2.74 Å. At a charge of −1, it has 3 Bi at 2.34 to 2.42 Å and 4 O at 2.50 to 2.66 Å, where O had 4 Bi at 2.21 to 2.43 Å and 3 O at 2.66 to 2.74 Å, and lies 1.3 Å off the site.", "The remaining notes are on the crystal's structure and ground state.", "The ground state's band edges weren't searched for again with spin–orbit coupling, so its gap with that may be too wide."]}, "run_times": {"this_property": ["Our DFT code, r²SCAN DFPT permittivity and Born charges with their ground state (32 atoms, 24 k-points, further k-points of its own for the field's response): 42 s on 16 vCPUs (AMD EPYC).", "Our DFT code, RPA@r²SCAN dielectric matrix at one q-point with its ground state (32 atoms, 3 k-points, 2,101 empty bands, 100 eV screening cutoff): 2.7 min on 16 vCPUs (AMD EPYC).", "Our DFT code, DD-RSH-CAM single point (32 atoms, 12 k-points): 2.5 min on 16 vCPUs (AMD EPYC).", "Our DFT code, DD-RSH-CAM's screened stand-in single point with band energies (32 atoms, 12 k-points, bands at 3 k-points): 3.6 min on 16 vCPUs (AMD EPYC).", "Our DFT code, r²SCAN single point, 2 runs (32 atoms): 33 s (24 k-points) and 1.7 min (96 k-points) on 4 vCPUs (Intel Xeon 6975P-C).", "Our DFT code, r²SCAN single point with band energies, 4 runs (32 atoms): from 38 s (24 k-points, bands at 15 k-points) to 1.9 min (24 k-points, bands at 50 k-points) on 4 vCPUs, summing to 4.9 min.", "Our DFT code, HSE06 single point with band energies (32 atoms, 12 k-points, bands at 3 k-points): 2.4 min on 16 vCPUs (AMD EPYC).", "Our DFT code, r²SCAN DFPT Γ-point phonons, permittivity and Born charges with their ground state (32 atoms, 24 k-points, further k-points of its own for the field's response): 2.2 min on 16 vCPUs (AMD EPYC).", "Our DFT code, r²SCAN DFPT Γ-point phonons with their ground state (32 atoms, 80 k-points): 7.8 min on 16 vCPUs (Intel Xeon).", "pydefect, finite-size charge corrections, 13 runs: 2 to 4 s each on 4 vCPUs (AMD EPYC), summing to 37 s.", "Its runs, timed or not, include those on the perfect crystal, and the semilocal search for the defect's structures."]}}